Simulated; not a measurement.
{"formula": "Cd2SeS", "space_group": "P3m1", "property": "doping limits", "method": {"name": "r²SCAN+rVV10 supercells of the charged native defects, at one k-point, corrected for their size, and set against HSE06's band edges", "program": "VASP 6.6.1, with our DFT code for the band edges and the permittivity, and pydefect 0.10.1 for the correction", "known_error": "Where two crystals' limits differed by 0.75 eV or more, the one with the lower value had reached the higher measured carrier density in 26 of 26 p-type pairs, mostly against three oxides, and 36 of 47 n-type ones, and in wide gaps the limits can be too hopeful by 0.7 eV or more."}, "notes": ["The limits are from vacancies of Cd, Se and S; interstitial Cd, Se and S; the antisites S on Cd, Se on Cd, Cd on S and Cd on Se. Net charges are in brackets, with any spin. With its electrons paired, each is taken at its usual charges, or, if it has none, at growing charges of both signs, up to one that is too great for it, and beyond 4 only as far as its ions' full charges lead. Unpaired electrons are tried where one of those states has a level for them. A listed state needn't be the defect's stable one anywhere in the gap, and at a high charge may include carriers that the host traps beside it. The supercell has 48 atoms, and its images lie 10.9 Å apart. There, at one mean-value k-point, away from Γ, VASP relaxed 53 defect structures with PBEsol, and then, with r²SCAN+rVV10, each defect's best at each charge that it held. A relaxation stops, often at its first step in the second functional, once it is predicted to gain under 4 meV more in the first or 8 meV in the second, and that gain is counted. One that runs out of steps may have up to 50 meV left. The size correction (after Kumagai and Oba) uses a static permittivity of 9.1 to 9.6 by axis.", "A limit is the Fermi level at which the first of these native defects costs nothing, and says nothing of whether a dopant dissolves or is shallow.", "The remaining notes are on the crystal's structure and ground state.", "The gap in r²SCAN+rVV10 is typically 20 to 30% too narrow, by our tests."], "caution": "Some of these results are doubtful; see the notes after them.", "structure": {"cell": {"a": 4.227, "c": 6.896}, "sites": [["Cd", "1a", 0, 0, 0], ["Cd", "1b", "1/3", "2/3", 0.4787], ["Se", "1a", 0, 0, 0.6162], ["S", "1b", "1/3", "2/3", 0.111]], "relaxed_in": "r²SCAN+rVV10", "starting_structure": "a calculated one from the Materials Project"}, "values": {"host_band_gap_eV": 1.73, "p_type_limit_above_valence_band_eV": -0.19, "n_type_limit_below_conduction_band_eV": -0.82, "growth_for_these_limits": "the best for each doping"}, "ground_state": {"method": "r²SCAN+rVV10", "program": "our DFT code", "energy_above_hull_meV_per_atom": 7, "magnetic_order": "none"}, "notes_on_the_results": {"notes": ["Aligned by the mean electrostatic potential, HSE06's valence-band top lies 0.30 eV below r²SCAN+rVV10's, and its conduction-band bottom 0.25 eV above r²SCAN+rVV10's, whose gap is 1.18 eV with the supercell's settings. The chemical potentials are bounded by the crystal's competing phases, calculated in our DFT code with r²SCAN+rVV10 at 0 K. Any lower form of its own formula is ignored. These energies put the crystal 7 meV per atom above its competing phases of other formulas, which is within the functional's error, so it is taken as level with them, which narrows the chemical potentials' range or fixes them.", "p-type limit: −0.19 eV, counted from the valence-band top into the gap, and so inside the band. Only with the Fermi level there would interstitial Cd (2+) cost nothing. By HSE06's edges that is too near the edge to tell whether p-type doping is hindered. This is with chemical potentials, counted from the elements at 0 K, of −1.45 eV for Cd, 0.00 eV for Se and −0.12 eV for S, in equilibrium with elemental Se, solid CdS from the Materials Project and solid CdSe from the Materials Project.", "In that growth, with the Fermi level at the valence-band top, the formation energies, in the order in which the donors would pin it, are 0.38 eV for interstitial Cd (2+), 0.72 eV for Se on Cd (2+), 1.03 eV for the Se vacancy (2+), 1.10 eV for the S vacancy (2+), 1.36 eV for S on Cd (2+), 3.69 eV for Cd on S (4+), 4.07 eV for Cd on Se (4+), 1.03 eV for Se on Cd (+, spin 1/2), 3.08 eV for Cd on S (3+, spin 1/2), 3.33 eV for Cd on Se (3+, spin 1/2), 2.62 eV for Cd on Se (2+), 2.70 eV for Cd on S (2+), 1.54 eV for S on Cd (+, spin 1/2), 1.88 eV for interstitial Cd (+, spin 1/2) and 3.94 eV for Cd on S (+, spin 1/2). Where a defect costs more at a greater charge, by these energies it never takes that charge with the Fermi level in the gap. Interstitial Cd (2+) has 3 Se at 2.73 Å, 3 Cd at 3.06 Å and 3 S at 3.07 Å.", "n-type limit: −0.82 eV, counted from the conduction-band bottom into the gap, and so inside the band. Only with the Fermi level there would the Cd vacancy (2−) cost nothing. This is with chemical potentials, counted from the elements at 0 K, of 0.00 eV for Cd, −1.45 eV for Se and −1.57 eV for S, in equilibrium with elemental Cd, solid CdS from the Materials Project and solid CdSe from the Materials Project.", "In that growth, with the Fermi level at the conduction-band bottom, the formation energies, in the order in which the acceptors would pin it, are 1.63 eV for the Cd vacancy (2−), 2.17 eV for the Se vacancy (2−), 2.18 eV for the S vacancy (2−), 2.96 eV for interstitial S (2−), 1.64 eV for the Se vacancy (−, spin 1/2), 3.36 eV for interstitial Se (2−), 1.74 eV for the S vacancy (−, spin 1/2), 5.33 eV for Cd on S (3−, spin 1/2), 7.15 eV for Cd on S (4−), 3.86 eV for Cd on Se (2−), 3.99 eV for Cd on S (2−), 2.72 eV for Cd on Se (−, spin 1/2), 2.76 eV for Cd on S (−, spin 1/2), 2.79 eV for the Cd vacancy (−, spin 1/2), 3.48 eV for interstitial S (−, spin 1/2) and 3.70 eV for interstitial Se (−, spin 1/2). Where a defect costs more at a greater charge, by these energies it never takes that charge with the Fermi level in the gap. Around the Cd vacancy (2−), its nearest S (at first 2.54 Å away) moves about 0.1 Å inwards, and its 3 nearest Se (at first 2.62 Å away) move about 0.35 Å inwards.", "S on Cd (4+), S on Cd (3+), Se on Cd (4+) and Se on Cd (3+) are left out, since each doesn't hold that charge here, and takes electrons from the valence band or from distant atoms. Cd on Se (4−) and Cd on Se (3−) are left out, since each doesn't hold that charge here, and gives electrons to the conduction band or to distant atoms. Whether a defect holds a charge was tested only in PBEsol or r²SCAN, so a state that is left out might be held with the Fermi level between r²SCAN's band edge and HSE06's. Both limits lie beyond r²SCAN's own band edges, so such a state could pin the Fermi level sooner. A hole or an electron in a wide orbital that is made of a band's own states is taken to move with that band's edge from r²SCAN to HSE06. The formation energies above include that change, which is 0.30 eV for the Cd vacancy (−, spin 1/2), 0.51 eV for Cd on S (2−), 0.51 eV for Cd on S (4−), 0.25 eV for Cd on S (3−, spin 1/2) and 0.51 eV for Cd on Se (2−). Far inside a band, a charge state that wasn't calculated can form first. So may one that the defect doesn't hold at the band's edge. Such a limit can therefore be too hopeful, by up to about 1 eV."]}, "run_times": {"this_property": ["Our DFT code, r²SCAN single point, 2 runs (4 atoms): 7 s (144 k-points) and 11 s (450 k-points) on 4 vCPUs (AMD EPYC).", "Our DFT code, r²SCAN single point with band energies, 3 runs (4 atoms): from 7 s (144 k-points, bands at 3 k-points) to 11 s (240 k-points, bands at 4 k-points) on 4 vCPUs (AMD EPYC), summing to 28 s.", "Our DFT code, HSE06 single point (4 atoms, 196 k-points): 14 s on 16 vCPUs (AMD EPYC).", "Our DFT code, r²SCAN DFPT Γ-point phonons, permittivity and Born charges with their ground state (4 atoms, 243 k-points, further k-points of its own for the field's response): 39 s on 16 vCPUs (AMD EPYC).", "pydefect, finite-size charge corrections, 85 runs: 2 to 4 s each on 4 vCPUs, summing to 4.5 min.", "Its runs, timed or not, include those on the perfect crystal, and any on an element, but not those behind its hull of competing phases."]}}